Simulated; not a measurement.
{"film": "amorphous InGaZnO₄ of low density (4.75 g/cm³)", "defect": "two H in an oxygen vacancy", "method": "Plane-wave PAW DFT in VASP 6.6.1, with the potentials In_d, Ga_d_GW, Zn, O and H, at 450 eV, in a periodic amorphous cell of about 72 metal atoms, made self-consistent at the one k-point (¼, ¼, ¼). Each run begins with a rough one in PBEsol, which in a charged cell gives a BRMIX warning, as it starts from neutral atoms. Every run is a single point at a structure that r²SCAN relaxed in our DFT code, in a cell that a learned potential had quenched. A defect's structure is a minimum from a search about one site. It needn't be the lowest there, nor its charge the stable one. The cell has one defect for about 100 O, and a uniform background cancels any charge. Its O are matched to the perfect film's by the least movement, which also names any vacant site, and a distance from the defect is from the nearest of that site and its H. r²SCAN and LAK are meta-GGAs, and HSE06 is a screened hybrid. A quadrupole coupling, as NMR sees it, is C_Q = eQV_zz/h, where V_zz is the largest principal value in size of the electric field gradient at the nucleus, with the atoms at rest and no spin. η is that tensor's asymmetry, from 0 to 1, and near 1 the sign of C_Q means little. Q is 2.85783 for ²H, −25.58 for ¹⁷O, 772 for ¹¹⁵In, 107 for ⁷¹Ga and 122 for ⁶⁷Zn, in mb (Pyykkö, Mol. Phys. 116, 1328, 2018), the last good to 8%. The cores are frozen, so their polarisation is left out. The atoms described are any H, any hydroxyl's O, the nearest metal to any H on metal and, where electrons are trapped, the nearby metal or pair of metals whose spheres gain most s electrons in r²SCAN. Beside an H, those must also match the metals that hold the electrons in our DFT code. If that leaves no O or no metal, the most changed one is added, which is that within 4 Å whose 1s level the defect moves most, up or down. In, Ga and Zn count as bonded to O within 2.65, 2.35 and 2.5 Å, and to H within 2.45, 2.2 and 2.25, and H to O within 1.3.", "film's_making": "The film is modelled by 8 cubic, periodic and stoichiometric cells of 168 atoms, with no surface and no hydrogen of their own. A learned potential cooled each from a melt, at 10 K/ps from 1,900 to 700 K, in a swollen box that it then released, which left it less dense, with wider voids. r²SCAN relaxed the cells to zero pressure, though a cube keeps a shear stress of about 1 GPa, and aged them: it put a vacancy (neutral, and +2) or a proton at each O, or a hydride beside each metal atom, relaxed, undid that and relaxed again, and kept any form that was over 0.04 eV lower with no O–O or metal–metal bond. A wider search can still find lower ones. A sputtered or ALD film isn't made so, and its structure may differ.", "known_errors": "Against PySCF's r²SCAN with all electrons in 11 small molecules, the gradients at In, Ga and Zn were on average 10 to 12% too small with the usual potentials, and 2 to 4% with semicore ones, which free the next s and p shells. With either they were about 4% too small at O, and 3% too large at H. In four cells of amorphous InGaZnO₄, semicore potentials raised In's by 10%, Ga's by 9% and Zn's by 4%. No value here is corrected for that. In five defects' cells with the usual potentials, a cutoff of 600 eV or four k-points moved an element's in r²SCAN by under 1% on average. No larger cell was tried, and no second code has repeated a film.", "lab_check": "Against seven measured couplings of Zn, Ga and O in crystalline oxides and hydroxides, r²SCAN's median miss was 20%, which misses our bar of 15%, LAK's 20% and HSE06's 18%. r²SCAN's were 20 to 26% too small at three Ga, 43% at the one Zn, and up to 17% too large at three O. With semicore potentials, which we tried afterwards, its median miss was 18%. We found none at In or H, or in a film.", "series": "Quadrupole couplings: pairs of H in oxygen vacancies in amorphous InGaZnO₄ of low density (4.75 g/cm³)", "cell": {"name": "cell 1, site 149", "atoms_with_no_defect": "In24 Ga24 Zn24 O96", "side_Å": 13.92, "film's_density_g/cm³": 4.75}, "charge": "0", "hydrogen_is": "two H on metals", "metals_about_the_vacant_site_in_the_perfect_film": "In2Ga", "atoms_within_4_Å_of_the_defect_or_described_below,_by_their_numbers_in_this_cell,_xyz_in_Å": "the vacant site: -0.93 -0.19 -1.62; H 167: 0.00 0.00 0.00; H 168: -0.97 -0.14 -2.05; Ga 39: -0.41 0.57 -3.33; In 23: -1.05 -1.29 0.37; In 6: -3.09 -0.48 -2.36; O 133: -2.21 -2.28 -1.19; O 84: -1.85 1.48 -4.02; O 81: 0.56 -0.46 -4.46; O 74: -3.57 0.61 -0.67; O 113: -2.75 -1.77 -3.90; O 147: 0.78 2.03 -3.48; O 130: -0.13 -0.20 3.17; O 85: -2.39 -0.99 1.95; O 86: -0.40 -3.01 1.26; In 17: -1.51 -3.22 -3.21; Zn 64: -0.19 -2.31 3.04; O 112: -4.54 0.72 -3.33; Zn 48: -3.70 0.54 1.23", "nuclei": [{"nucleus": "²H of atom 167", "is": "an H on metal", "neighbours_(and_how_many_O_each_metal_has)": "In at 1.70 Å (3 O); nearest O at 3.18 and 3.24 Å; H at 2.27 Å", "C_Q_MHz": {"r²SCAN": 0.067, "LAK": 0.07, "HSE06": 0.067}, "η": {"r²SCAN": 0.01, "LAK": 0.01, "HSE06": 0.01}}, {"nucleus": "²H of atom 168", "is": "an H on metal", "neighbours_(and_how_many_O_each_metal_has)": "Ga at 1.57 Å (3 O), In at 2.17 Å (4 O); nearest O at 2.62 and 2.69 Å; H at 2.27 Å", "C_Q_MHz": {"r²SCAN": 0.073, "LAK": 0.077, "HSE06": 0.074}, "η": {"r²SCAN": 0.27, "LAK": 0.27, "HSE06": 0.27}}, {"nucleus": "¹⁷O of atom 74", "is": "the most changed O within 4 Å", "neighbours_(and_how_many_O_each_metal_has)": "Zn at 1.90 Å (4 O), In at 2.07 Å (4 O), In at 2.15 Å (5 O)", "from_the_defect_Å": 2.91, "in_the_perfect_film": "Zn at 1.90 Å (4 O), In at 2.11 Å (6 O), In at 2.11 Å (5 O)", "moved_from_there_Å": 0.13, "in_the_perfect_film_in_r²SCAN": {"C_Q_MHz": 5.36, "η": 0.56}, "C_Q_MHz": {"r²SCAN": 4.83, "LAK": 4.26, "HSE06": 5.12}, "η": {"r²SCAN": 0.8, "LAK": 0.88, "HSE06": 0.76}}, {"nucleus": "¹¹⁵In of atom 23", "is": "the nearest metal to an H on metal", "neighbours": "O at 2.05, 2.10 and 2.18 Å; H at 1.70 Å; nearest metal Zn at 2.99 Å", "from_the_defect_Å": 1.7, "in_the_perfect_film": "O at 2.00, 2.05, 2.08 and 2.08 Å; nearest metal Zn at 3.13 Å", "moved_from_there_Å": 0.42, "in_the_perfect_film_in_r²SCAN": {"C_Q_MHz": -275, "η": 0.71}, "C_Q_MHz": {"r²SCAN": -481, "LAK": -467, "HSE06": -499}, "η": {"r²SCAN": 0.09, "LAK": 0.08, "HSE06": 0.09}}, {"nucleus": "⁷¹Ga of atom 39", "is": "the nearest metal to an H on metal", "neighbours": "O at 1.80, 1.83 and 1.89 Å; H at 1.57 Å; nearest metal Zn at 2.72 Å", "from_the_defect_Å": 1.57, "in_the_perfect_film": "O at 1.81, 1.81, 1.87 and 1.88 Å; nearest metal Zn at 2.71 Å", "moved_from_there_Å": 0.25, "in_the_perfect_film_in_r²SCAN": {"C_Q_MHz": 17.4, "η": 0.77}, "C_Q_MHz": {"r²SCAN": 22.9, "LAK": 22.8, "HSE06": 23.6}, "η": {"r²SCAN": 0.42, "LAK": 0.42, "HSE06": 0.42}}], "other_atoms_within_4_Å": {"columns": "the atom (and its neighbours), its distance from the defect in Å, C_Q in MHz in the perfect film in r²SCAN, the same here in r²SCAN, LAK and HSE06, and η here in r²SCAN", "rows": ["In 6 (4 O and 1 H, was 6 O) 2.17 360 484 475 512 0.63", "O 133 (In4) 2.49 2.13 1.89 -1.56 2.13 0.90", "O 84 (In2Ga, was In3Ga) 2.69 4.94 4.29 3.84 4.58 0.86", "O 81 (InGaZn) 2.87 -4.97 -4.75 -4.37 -5.00 0.96", "O 113 (In2Zn) 3.04 4.93 4.89 4.38 5.14 0.27", "O 147 (InGaZn2) 3.14 -3.41 -3.42 -3.18 -3.52 0.75", "O 130 (InGaZn) 3.18 -4.25 -4.13 -3.89 -4.31 0.92", "O 85 (InGa2Zn, was InGaZn) 3.24 -4.40 -3.55 -3.47 -3.66 0.66", "O 86 (InZn2) 3.29 4.72 2.93 2.61 3.10 0.41", "In 17 (5 O) 3.34 318 361 356 380 0.37", "Zn 64 (4 O) 3.82 -15.9 22.1 22.4 22.5 0.44", "O 112 (In3) 3.88 3.82 4.16 3.87 4.29 0.43", "Zn 48 (4 O) 3.93 27.7 27.9 28.3 28.2 0.49"]}, "run_times": ["r²SCAN ground state, with core levels and field gradients, in VASP, 2 runs (168 to 169 atoms): 685 to 869 s each on 16 vCPUs (AMD EPYC).", "LAK ground state, with core levels and field gradients, in VASP (169 atoms): 1,061 s on 16 vCPUs (AMD EPYC).", "HSE06 ground state, with core levels and field gradients, in VASP (169 atoms): 2,982 s on 16 vCPUs (Intel Xeon)."]}